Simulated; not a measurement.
{"series": "Core levels after adsorption of Hacac on α-Al₂O₃(0001)", "what_changes": "how the surface is ended", "about": "These values are gathered from the members' own records, and the series may have further members that aren't given here. A pair of members is compared in the methods that have both. The methods disagree on it if two put it in opposite orders, each by more than any stated margin, and it's otherwise too close to tell if one is within that margin. Signs are counted likewise. A percentage is null where the mean size is within the margin. Agreement between methods doesn't show that they're right.", "quantities": [{"quantity": "O 1s binding energy from the clean face's vacuum level, in eV", "methods_and_checks": ["Plane-wave PAW DFT in VASP 6.6.1, as the difference of total energies with and without a core hole, corrected on a surface for the hole's periodic images. Each functional takes the same structure, which r²SCAN+rVV10 in our DFT code relaxed, mostly from a learned potential's proposal. Each element's binding energies are tied to one measured line, so the functionals' agreement on their size shows little, and it's their changes between members that test them. The runs have a frozen core, and on our test molecules r²SCAN's 2p shifts of Al, Si, P and S were on average 6 to 7% larger than all-electron PySCF's, by up to 0.6 eV, and some metals' were off by as large a share or more. A small shift whose initial- and final-state parts nearly cancel can be off by a larger one. A member with unlike atoms of an element gives the sort that its note names. Unless the quantity names an element, that atom can be of another element from one member to the next, as the one that binds comes first. Outside metals each face has its own zero, its vacuum level, so a change of binding energy between faces includes that of their potentials, and spectra wouldn't show it as it stands. Members can differ in their site and coverage, and their own records have the known errors."], "members": [{"member": "bare α-Al₂O₃(0001)", "note": "1s of O in Hacac, bonded to C, and to Al of the surface; its own record has a doubt. Its energy was slow to settle, probably as electrons drifted into a level that the hole pulls down, so every functional's value may include some or all of that transfer.", "HSE06": 538.05}, {"member": "hydroxylated α-Al₂O₃(0001), with 15.3 bridging OH per nm²", "note": "1s of O in Hacac (which has no bond to the surface), bonded to C; its own record has a doubt. Its energy was slow to settle, probably as electrons drifted into a level that the hole pulls down, so every functional's value may include some or all of that transfer.", "HSE06": 536.43, "PBEsol": 536.49}, {"member": "hydroxylated α-Al₂O₃(0001), with 5.1 terminal OH and 5.1 bridging OH per nm²", "note": "1s of O in Hacac, bonded to C, and to Al of the surface", "r²SCAN": 538.49, "HSE06": 538.48, "PBEsol": 538.43}]}, {"quantity": "shift from free Hacac's O bonded to C, in eV", "methods_and_checks": ["Plane-wave PAW DFT in VASP 6.6.1, as the difference of total energies with and without a core hole, corrected on a surface for the hole's periodic images. Each functional takes the same structure, which r²SCAN+rVV10 in our DFT code relaxed, mostly from a learned potential's proposal. Each element's binding energies are tied to one measured line, so the functionals' agreement on their size shows little, and it's their changes between members that test them. The runs have a frozen core, and on our test molecules r²SCAN's 2p shifts of Al, Si, P and S were on average 6 to 7% larger than all-electron PySCF's, by up to 0.6 eV, and some metals' were off by as large a share or more. A small shift whose initial- and final-state parts nearly cancel can be off by a larger one. A member with unlike atoms of an element gives the sort that its note names. Unless the quantity names an element, that atom can be of another element from one member to the next, as the one that binds comes first. Outside metals each face has its own zero, its vacuum level, so a change of binding energy between faces includes that of their potentials, and spectra wouldn't show it as it stands. Members can differ in their site and coverage, and their own records have the known errors."], "members": [{"member": "bare α-Al₂O₃(0001)", "note": "1s of O in Hacac, bonded to C, and to Al of the surface; counted from free Hacac's O bonded to C; its own record has a doubt. Its energy was slow to settle, probably as electrons drifted into a level that the hole pulls down, so every functional's value may include some or all of that transfer.", "HSE06": 0.86, "PBEsol": 0.68}, {"member": "hydroxylated α-Al₂O₃(0001), with 15.3 bridging OH per nm²", "note": "1s of O in Hacac (which has no bond to the surface), bonded to C; counted from free Hacac's O bonded to C; its own record has a doubt. Its energy was slow to settle, probably as electrons drifted into a level that the hole pulls down, so every functional's value may include some or all of that transfer.", "HSE06": -0.75, "PBEsol": -0.84}, {"member": "hydroxylated α-Al₂O₃(0001), with 5.1 terminal OH and 5.1 bridging OH per nm²", "note": "1s of O in Hacac, bonded to C, and to Al of the surface; counted from free Hacac's O bonded to C", "r²SCAN": 1.28, "HSE06": 1.29, "PBEsol": 1.1}]}, {"quantity": "shift from free Hacac's O bonded to H and C, in eV", "methods_and_checks": ["Plane-wave PAW DFT in VASP 6.6.1, as the difference of total energies with and without a core hole, corrected on a surface for the hole's periodic images. Each functional takes the same structure, which r²SCAN+rVV10 in our DFT code relaxed, mostly from a learned potential's proposal. Each element's binding energies are tied to one measured line, so the functionals' agreement on their size shows little, and it's their changes between members that test them. The runs have a frozen core, and on our test molecules r²SCAN's 2p shifts of Al, Si, P and S were on average 6 to 7% larger than all-electron PySCF's, by up to 0.6 eV, and some metals' were off by as large a share or more. A small shift whose initial- and final-state parts nearly cancel can be off by a larger one. A member with unlike atoms of an element gives the sort that its note names. Unless the quantity names an element, that atom can be of another element from one member to the next, as the one that binds comes first. Outside metals each face has its own zero, its vacuum level, so a change of binding energy between faces includes that of their potentials, and spectra wouldn't show it as it stands. Members can differ in their site and coverage, and their own records have the known errors."], "members": [{"member": "bare α-Al₂O₃(0001)", "note": "1s of O in Hacac, bonded to H and C, and to Al of the surface; counted from free Hacac's O bonded to H and C", "r²SCAN": 1.56, "HSE06": 1.6, "PBEsol": 1.44}, {"member": "hydroxylated α-Al₂O₃(0001), with 15.3 bridging OH per nm²", "note": "1s of O in Hacac (which has no bond to the surface), bonded to H and C; counted from free Hacac's O bonded to H and C", "r²SCAN": -0.7, "HSE06": -0.69, "PBEsol": -0.74}, {"member": "hydroxylated α-Al₂O₃(0001), with 5.1 terminal OH and 5.1 bridging OH per nm²", "note": "1s of O in Hacac, bonded to H and C; counted from free Hacac's O bonded to H and C", "HSE06": 0.81, "PBEsol": 0.64}]}, {"quantity": "shift from free Hacac's C bonded to 3 H and C, in eV", "methods_and_checks": ["Plane-wave PAW DFT in VASP 6.6.1, as the difference of total energies with and without a core hole, corrected on a surface for the hole's periodic images. Each functional takes the same structure, which r²SCAN+rVV10 in our DFT code relaxed, mostly from a learned potential's proposal. Each element's binding energies are tied to one measured line, so the functionals' agreement on their size shows little, and it's their changes between members that test them. The runs have a frozen core, and on our test molecules r²SCAN's 2p shifts of Al, Si, P and S were on average 6 to 7% larger than all-electron PySCF's, by up to 0.6 eV, and some metals' were off by as large a share or more. A small shift whose initial- and final-state parts nearly cancel can be off by a larger one. A member with unlike atoms of an element gives the sort that its note names. Unless the quantity names an element, that atom can be of another element from one member to the next, as the one that binds comes first. Outside metals each face has its own zero, its vacuum level, so a change of binding energy between faces includes that of their potentials, and spectra wouldn't show it as it stands. Members can differ in their site and coverage, and their own records have the known errors."], "members": [{"member": "bare α-Al₂O₃(0001)", "note": "1s of C in Hacac, bonded to 3 H and C; the mean of 1 at -0.23 and 1 at -0.11 in r²SCAN; counted from free Hacac's C bonded to 3 H and C (the one at 290.88 eV in r²SCAN, 1.50 Å from its heavy neighbour) and free Hacac's C bonded to 3 H and C (the one at 291.21 eV in r²SCAN, 1.49 Å from its heavy neighbour)", "r²SCAN": -0.17, "HSE06": -0.15, "PBEsol": -0.24}, {"member": "hydroxylated α-Al₂O₃(0001), with 15.3 bridging OH per nm²", "note": "1s of C in Hacac (which has no bond to the surface), bonded to 3 H and C; counted from free Hacac's C bonded to 3 H and C (the one at 290.88 eV in r²SCAN, 1.50 Å from its heavy neighbour). Of its like atoms that share a line, only the one with the hole gives the shift. They differ in the gas, so a step to another member can include a change of atom.", "r²SCAN": -1.08, "HSE06": -1.07, "PBEsol": -1.13}, {"member": "hydroxylated α-Al₂O₃(0001), with 5.1 terminal OH and 5.1 bridging OH per nm²", "note": "1s of C in Hacac, bonded to 3 H and C; the mean of 1 at 0.46 and 1 at 0.71 in r²SCAN; counted from free Hacac's C bonded to 3 H and C (the one at 290.88 eV in r²SCAN, 1.50 Å from its heavy neighbour) and free Hacac's C bonded to 3 H and C (the one at 291.21 eV in r²SCAN, 1.49 Å from its heavy neighbour)", "r²SCAN": 0.58, "HSE06": 0.63, "PBEsol": 0.45}], "agreement": {"margin": 0.1, "all methods": {"on_each_member's_sign": {"agree": 3, "disagree": 0}, "on_each_pair's_order": {"agree": 3, "disagree": 0}}, "HSE06 against r²SCAN": {"on_each_member's_sign": {"agree": 3, "disagree": 0}, "on_each_pair's_order": {"agree": 3, "disagree": 0}, "mean_difference": 0.0267, "mean_absolute_difference_as_percent_of_the_mean_size": 4.4, "mean_absolute_difference_in_changes_between_members_as_percent_of_their_mean_size": 2.4}, "PBEsol against r²SCAN": {"on_each_member's_sign": {"agree": 3, "disagree": 0}, "on_each_pair's_order": {"agree": 3, "disagree": 0}, "mean_difference": -0.0833, "mean_absolute_difference_as_percent_of_the_mean_size": 13.7, "mean_absolute_difference_in_changes_between_members_as_percent_of_their_mean_size": 4.8}}}, {"quantity": "shift from free Hacac's C bonded to H and 2 C, in eV", "methods_and_checks": ["Plane-wave PAW DFT in VASP 6.6.1, as the difference of total energies with and without a core hole, corrected on a surface for the hole's periodic images. Each functional takes the same structure, which r²SCAN+rVV10 in our DFT code relaxed, mostly from a learned potential's proposal. Each element's binding energies are tied to one measured line, so the functionals' agreement on their size shows little, and it's their changes between members that test them. The runs have a frozen core, and on our test molecules r²SCAN's 2p shifts of Al, Si, P and S were on average 6 to 7% larger than all-electron PySCF's, by up to 0.6 eV, and some metals' were off by as large a share or more. A small shift whose initial- and final-state parts nearly cancel can be off by a larger one. A member with unlike atoms of an element gives the sort that its note names. Unless the quantity names an element, that atom can be of another element from one member to the next, as the one that binds comes first. Outside metals each face has its own zero, its vacuum level, so a change of binding energy between faces includes that of their potentials, and spectra wouldn't show it as it stands. Members can differ in their site and coverage, and their own records have the known errors."], "members": [{"member": "bare α-Al₂O₃(0001)", "note": "1s of C in Hacac, bonded to H and 2 C; counted from free Hacac's C bonded to H and 2 C; its own record has a doubt. Its energy was slow to settle, probably as electrons drifted into a level that the hole pulls down, so every functional's value may include some or all of that transfer.", "HSE06": 0.57, "PBEsol": 0.37}, {"member": "hydroxylated α-Al₂O₃(0001), with 15.3 bridging OH per nm²", "note": "1s of C in Hacac (which has no bond to the surface), bonded to H and 2 C; counted from free Hacac's C bonded to H and 2 C", "r²SCAN": -0.8}, {"member": "hydroxylated α-Al₂O₃(0001), with 5.1 terminal OH and 5.1 bridging OH per nm²", "note": "1s of C in Hacac, bonded to H and 2 C; counted from free Hacac's C bonded to H and 2 C", "r²SCAN": 0.77, "HSE06": 0.82, "PBEsol": 0.63}]}, {"quantity": "shift from the substrate's own line, of a surface atom that the species has changed, in eV", "methods_and_checks": ["Plane-wave PAW DFT in VASP 6.6.1, as the difference of total energies with and without a core hole, corrected on a surface for the hole's periodic images. Each functional takes the same structure, which r²SCAN+rVV10 in our DFT code relaxed, mostly from a learned potential's proposal. Each element's binding energies are tied to one measured line, so the functionals' agreement on their size shows little, and it's their changes between members that test them. The runs have a frozen core, and on our test molecules r²SCAN's 2p shifts of Al, Si, P and S were on average 6 to 7% larger than all-electron PySCF's, by up to 0.6 eV, and some metals' were off by as large a share or more. A small shift whose initial- and final-state parts nearly cancel can be off by a larger one. A member with unlike atoms of an element gives the sort that its note names. Unless the quantity names an element, that atom can be of another element from one member to the next, as the one that binds comes first. Outside metals each face has its own zero, its vacuum level, so a change of binding energy between faces includes that of their potentials, and spectra wouldn't show it as it stands. Members can differ in their site and coverage, and their own records have the known errors."], "members": [{"member": "bare α-Al₂O₃(0001)", "note": "2p3/2 of surface Al bonded to 3 O, and to O of the species; the mean of 1 at -0.07 and 1 at 0.42 in r²SCAN", "r²SCAN": 0.17, "HSE06": 0.25, "PBEsol": 0.27}, {"member": "hydroxylated α-Al₂O₃(0001), with 5.1 terminal OH and 5.1 bridging OH per nm²", "note": "2p3/2 of surface Al bonded to 4 O, and to O of the species", "r²SCAN": 0.45, "HSE06": 0.51, "PBEsol": 0.5}], "agreement": {"margin": 0.1, "all methods": {"on_each_member's_sign": {"agree": 2, "disagree": 0}, "on_each_pair's_order": {"agree": 1, "disagree": 0}}, "HSE06 against r²SCAN": {"on_each_member's_sign": {"agree": 2, "disagree": 0}, "on_each_pair's_order": {"agree": 1, "disagree": 0}, "mean_difference": 0.07, "mean_absolute_difference_as_percent_of_the_mean_size": 22.6, "mean_absolute_difference_in_changes_between_members_as_percent_of_their_mean_size": 7.1}, "PBEsol against r²SCAN": {"on_each_member's_sign": {"agree": 2, "disagree": 0}, "on_each_pair's_order": {"agree": 1, "disagree": 0}, "mean_difference": 0.075, "mean_absolute_difference_as_percent_of_the_mean_size": 24.2, "mean_absolute_difference_in_changes_between_members_as_percent_of_their_mean_size": 17.9}}}, {"quantity": "C 1s binding energy from the clean face's vacuum level, in eV", "methods_and_checks": ["Plane-wave PAW DFT in VASP 6.6.1, as the difference of total energies with and without a core hole, corrected on a surface for the hole's periodic images. Each functional takes the same structure, which r²SCAN+rVV10 in our DFT code relaxed, mostly from a learned potential's proposal. Each element's binding energies are tied to one measured line, so the functionals' agreement on their size shows little, and it's their changes between members that test them. The runs have a frozen core, and on our test molecules r²SCAN's 2p shifts of Al, Si, P and S were on average 6 to 7% larger than all-electron PySCF's, by up to 0.6 eV, and some metals' were off by as large a share or more. A small shift whose initial- and final-state parts nearly cancel can be off by a larger one. A member with unlike atoms of an element gives the sort that its note names. Unless the quantity names an element, that atom can be of another element from one member to the next, as the one that binds comes first. Outside metals each face has its own zero, its vacuum level, so a change of binding energy between faces includes that of their potentials, and spectra wouldn't show it as it stands. Members can differ in their site and coverage, and their own records have the known errors."], "members": [{"member": "hydroxylated α-Al₂O₃(0001), with 15.3 bridging OH per nm²", "note": "1s of C in Hacac (which has no bond to the surface), bonded to O and 2 C; its own record has a doubt. Its energy was slow to settle, probably as electrons drifted into a level that the hole pulls down, so every functional's value may include some or all of that transfer. Its values, but for PBEsol's, are from a second start, which stops sooner, with less transfer of electrons, and where a transfer is real the first may be the better.", "HSE06": 292.22, "PBEsol": 291.83}, {"member": "hydroxylated α-Al₂O₃(0001), with 5.1 terminal OH and 5.1 bridging OH per nm²", "note": "1s of C in Hacac, bonded to O and 2 C; its own record has a doubt. Its energy was slow to settle, probably as electrons drifted into a level that the hole pulls down, so every functional's value may include some or all of that transfer. Its values, but for PBEsol's, are from a second start, which stops sooner, with less transfer of electrons, and where a transfer is real the first may be the better.", "HSE06": 293.94, "PBEsol": 293.52}]}, {"quantity": "shift from free Hacac's C bonded to O and 2 C, in eV", "methods_and_checks": ["Plane-wave PAW DFT in VASP 6.6.1, as the difference of total energies with and without a core hole, corrected on a surface for the hole's periodic images. Each functional takes the same structure, which r²SCAN+rVV10 in our DFT code relaxed, mostly from a learned potential's proposal. Each element's binding energies are tied to one measured line, so the functionals' agreement on their size shows little, and it's their changes between members that test them. The runs have a frozen core, and on our test molecules r²SCAN's 2p shifts of Al, Si, P and S were on average 6 to 7% larger than all-electron PySCF's, by up to 0.6 eV, and some metals' were off by as large a share or more. A small shift whose initial- and final-state parts nearly cancel can be off by a larger one. A member with unlike atoms of an element gives the sort that its note names. Unless the quantity names an element, that atom can be of another element from one member to the next, as the one that binds comes first. Outside metals each face has its own zero, its vacuum level, so a change of binding energy between faces includes that of their potentials, and spectra wouldn't show it as it stands. Members can differ in their site and coverage, and their own records have the known errors."], "members": [{"member": "hydroxylated α-Al₂O₃(0001), with 15.3 bridging OH per nm²", "note": "1s of C in Hacac (which has no bond to the surface), bonded to O and 2 C; counted from free Hacac's C bonded to O and 2 C (the mean of 2 such atoms, at 292.87 eV in r²SCAN); its own record has a doubt. Its energy was slow to settle, probably as electrons drifted into a level that the hole pulls down, so every functional's value may include some or all of that transfer. Its values, but for PBEsol's, are from a second start, which stops sooner, with less transfer of electrons, and where a transfer is real the first may be the better.", "HSE06": -0.83, "PBEsol": -1.02}, {"member": "hydroxylated α-Al₂O₃(0001), with 5.1 terminal OH and 5.1 bridging OH per nm²", "note": "1s of C in Hacac, bonded to O and 2 C; counted from free Hacac's C bonded to O and 2 C (the mean of 2 such atoms, at 292.87 eV in r²SCAN); its own record has a doubt. Its energy was slow to settle, probably as electrons drifted into a level that the hole pulls down, so every functional's value may include some or all of that transfer. Its values, but for PBEsol's, are from a second start, which stops sooner, with less transfer of electrons, and where a transfer is real the first may be the better.", "HSE06": 0.9, "PBEsol": 0.67}]}]}